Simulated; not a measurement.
{"formula": "Mg3FeAl9Si5", "space_group": "P-62m", "property": "plasma frequency and Fermi velocity", "method": {"name": "r²SCAN", "program": "The DFT code and BoltzTraP2 26.3.1", "known_error": "In our tests on 28 metals, its plasma frequencies missed the measured ones by 13% in the median and were mostly too high, most of all in the magnets Fe and FeSn, at 1.7 and 2.6 times the measured."}, "notes": ["BoltzTraP2 interpolated the bands from 168 irreducible k-points. The sums over the Fermi surface are at 300 K, without spin–orbit coupling. The plasma frequency is Drude's, unscreened. All electrons are taken to have one mean free path λ, which isn't calculated. Correlations that make electrons heavier are left out.", "The remaining notes are on the crystal's structure and ground state.", "r²SCAN puts the magnetic metals Cr, Fe and Co too low in energy beside many of their compounds, so one that has been made can seem unstable, most of all where that element is among its competing phases."], "values": {"plasma_frequency_eV": 3.05, "rms_fermi_velocity_1e5_m_per_s": 5.3, "resistivity_times_mean_free_path_1e-16_ohm_m2": 30.1, "lowest_plasma_frequency_eV": 2.91, "highest_plasma_frequency_eV": 3.12, "resistivity_times_mean_free_path_along_best_axis_1e-16_ohm_m2": 29.9, "resistivity_times_mean_free_path_along_worst_axis_1e-16_ohm_m2": 30.5}, "structure": {"cell": {"a": 6.588, "c": 7.839}, "sites": [["Mg", "3f", 0.4173, 0, 0], ["Fe", "1b", 0, 0, 0.5], ["Al", "3g", 0.3751, 0, 0.5], ["Al", "6i", 0.7507, 0, 0.2784], ["Si", "1a", 0, 0, 0], ["Si", "4h", "1/3", "2/3", 0.2614]], "relaxed_in": "r²SCAN", "starting_structure": "a measured one from the Crystallography Open Database"}, "ground_state": {"method": "r²SCAN", "program": "dft", "energy_above_hull_meV_per_atom": 32, "magnetic_order": "none"}, "notes_on_the_results": {"notes": ["The plasma frequency is 3.12 eV in the ab plane and 2.91 along c, with a root mean square of 3.05.", "The resistivity times λ is 29.9 × 10⁻¹⁶ Ω m² in the ab plane and 30.5 along c, with a harmonic mean of 30.1."]}, "run_times": {"this_property": ["r²SCAN single point with band energies, 5 runs (18 atoms, 180 k-points): from 14 s (bands at 70 k-points) to 35 s (bands at 320 k-points) on 16 vCPUs (AMD EPYC), summing to 2.1 min.", "BoltzTraP2, band interpolation and Boltzmann transport, 3 runs (18 atoms, 6 bands): from 4 s (32 irreducible k-points) to 4 s (168 irreducible k-points) on 4 vCPUs (AMD EPYC), summing to 12 s.", "Together these used 34 vCPU-minutes."]}}